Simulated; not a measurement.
{"formula": "CaFe2O4", "space_group": "Pmmn", "property": "effective masses", "method": {"name": "r²SCAN+U without spin–orbit coupling or phonons, as the bare bands' conductivity masses, averaged over each edge's carriers at 300 K", "program": "The DFT code and BoltzTraP2 26.3.1", "known_error": "We have no test on magnets, whose masses depend strongly on the functional and the U."}, "notes": ["A carrier's mass is the harmonic mean over directions.", "The distance to the next band is the least at one k-point, among the states within 0.1 eV of the edge.", "The moments are held in their order, which a real crystal may have lost at 300 K. Another order, even of nearly the same energy, can halve or double a heavy mass.", "Values are capped at 50 mₑ. A heavier mass is only rough, and the interpolation's noise can make it far too light.", "These masses can depend strongly on the U, and with the same U two codes differed by a quarter in one of our tests. Real carriers in such a crystal may hop as small polarons, which are left out.", "Coordinates of k are in the reciprocal axes of the conventional cell.", "The remaining notes are on the crystal's structure and ground state.", "In our tests on oxides, the gap in r²SCAN with a U missed measured ones by 0.5 eV on average, and was about as often too wide as too narrow.", "r²SCAN+U can choose the wrong magnetic order, or give one to a crystal that really has none."], "caution": "The crystal's structure or ground state is in some doubt; see the notes after the results.", "values": {"electron_mass_mₑ": 2.4, "electron_masses_by_direction_mₑ": {"along a": 0.92, "along c": 6.4, "along b": "over 50"}, "electron_density_of_states_mass_mₑ": 4.2, "effective_density_of_conduction_states_at_300_K_per_cm3": 2.2e+20, "conduction_bottom_at": "Γ", "distance_to_the_next_conduction_band_of_its_spin_eV": 0.08, "hole_mass_mₑ": 1.9, "hole_masses_by_direction_mₑ": {"along a": 0.71, "along c": 6.0, "along b": "over 50"}, "hole_density_of_states_mass_mₑ": 3.6, "effective_density_of_valence_states_at_300_K_per_cm3": 1.7e+20, "valence_top_at": "zone-boundary point k = (0, 0.5, 0)", "distance_to_the_next_valence_band_of_its_spin_eV": 0.15}, "structure": {"origin_choice": 2, "cell": {"a": 5.954, "b": 11.119, "c": 5.171}, "sites": [["Ca", "2a", 0.25, 0.25, 0.1423], ["Ca", "2b", 0.25, 0.75, 0.4688], ["Fe", "4c", 0, 0, 0], ["Fe", "4e", 0.25, 0.016, 0.5032], ["O", "4e", 0.25, 0.0984, 0.8409], ["O", "4e", 0.25, 0.5899, 0.1822], ["O", "8g", 0.0025, 0.6044, 0.6661]], "relaxed_in": "r²SCAN+U (U = 2.5 eV on Fe)", "starting_structure": "a calculated one from the Alexandria database"}, "ground_state": {"method": "r²SCAN+U", "program": "dft", "energy_above_hull_meV_per_atom": 46, "magnetic_order": "antiferromagnetic"}, "notes_on_the_results": {"notes": ["The conduction band comes within 0.02 eV of its bottom at the zone-boundary point k = (0, 0.5, 0) too.", "Electrons, whose edge lies at Γ: 0.92 mₑ along a, 6.44 along c and 6000 along b, with a harmonic mean of 2.41. Their band comes within 0.02 eV of that edge at the zone-boundary point k = (0, 0.5, 0), where the gap counts as direct. Their density-of-states mass, with all bands and valleys, is 4.25 mₑ. At the edge's own wavevector, the next band of its spin lies 0.38 eV higher. Among the states within 0.1 eV of the edge, that vertical distance falls to about 0.08 eV.", "Holes, whose edge lies at the zone-boundary point k = (0, 0.5, 0): 0.71 mₑ along a, 6.00 along c and 3700 along b, with a harmonic mean of 1.92. Their density-of-states mass, with all bands and valleys, is 3.61 mₑ. At the edge's own wavevector, the next band of its spin lies 0.20 eV lower. Among the states within 0.1 eV of the edge, that vertical distance falls to about 0.15 eV.", "The remaining notes are on the crystal's structure and ground state.", "The crystal lies 46 meV per atom above another structure of this formula, one from the Materials Project in space group Pnma."]}, "run_times": {"this_property": ["r²SCAN+U single point with band energies, 5 runs (28 atoms, 120 k-points, spin-polarised): from 41 s (bands at 55 k-points) to 97 s (bands at 320 k-points) on 16 vCPUs (AMD EPYC), summing to 6.5 min.", "BoltzTraP2, band interpolation and Boltzmann transport (28 atoms, 14 bands, 567 irreducible k-points): 7 s on 4 vCPUs (AMD EPYC).", "Together these used 1.7 vCPU-hours."]}}